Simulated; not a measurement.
{"property": "XPS core-level shifts at a defect", "host": "silicon", "formula": "Si", "space_group": "Fd-3m", "defect": "an interstitial O", "symbol": "O_i(0)", "charge": 0, "series": ["Core-level shifts of the host's atoms around an interstitial guest in silicon"], "method": "Every value is calculated by DFT, and not measured, in the plane-wave PAW program VASP 6.6.1. The cell has 216 sites, on a lattice from r²SCAN in our DFT code, with one mean-value k-point, a cutoff of 410 eV and the PAW files O and Si_GW. The start is the lowest state of this charge in an earlier search of many sites, shapes and spins, in r²SCAN and HSE06. Its relaxation is in the meta-GGA r²SCAN, as a closed shell. That state's bonds, charges and core levels are used to choose at most three atoms, within 5.5 Å of the defect. On that structure, r²SCAN, the screened hybrid HSE06 and the GGA PBEsol give each one's binding energy as the difference of two total energies (ΔSCF), without and with a whole core hole. Its electron leaves the cell, the valence electrons relax, and the atoms and the other core electrons are held. The hole has no spin, and there is no spin–orbit coupling. Such an energy holds a constant of the PAW file, so only its shift is given, from a reference in the same supercell. Our own code aligns each cell with the perfect one by its far atoms' core levels, and takes out the potential of a charged defect's images, as Kumagai and Oba's point charges (Phys. Rev. B 89, 195205) in the crystal's calculated static permittivity. The warm-ups start from neutral atoms' density, which in a charged cell draws a harmless warning from VASP's mixer (BRMIX).", "definitions": "A positive shift is to a higher binding energy. It's that between two peaks of one sample, with one Fermi level, in the limit of few defects. A defect that moves the Fermi level also moves all the peaks together, which isn't counted. A charged defect's own potential is counted, with no screening by free carriers or by a nearby defect of the other sign. The initial-state part is from the Kohn–Sham core level in the ground state, and the screening part is the rest, which is negative where the electrons screen the hole better than at the reference. The final state is the one that an SCF with a closed shell reached, and there are no satellites, widths or intensities. Few atoms lie beside a dilute defect, so a shift doesn't show that its peak could be seen. A small v is a vacancy.", "lab_check": "This method missed its lab check, whose mark was a mean miss of 25%. On 36 shifts of a host's atom with one or two known bonds changed, r²SCAN's mean miss was 0.63 eV, or 56% of the measured shifts' mean size (59% in HSE06 and 52% in PBEsol). Of the 34 that were measured at 0.3 eV or more, it gave 33 the right sign and 1 almost no shift, but it gave the smaller shift of Si–H in silicon the wrong sign. All are lines of O, C, Si, Ge or As, so no metal's line was checked, and none was measured at a lone defect in a bulk crystal. They are of the same bond at a surface, at an interface or in a film, where its strain, screening and charge differ. Our shift was too large in 13 of the 14 where our defect was charged (mostly O–H), and too small in 15 of the 22 where it was neutral. On 6 shifts between two forms of a guest, mostly in heavily doped or implanted samples, r²SCAN's mean miss was 2.55 eV (89%), with every sign right. Most of that miss is from two shifts in SiO₂ between forms of opposite charge, which it made about 2.5 times too large.", "known_error": "In our tests in r²SCAN, a cell about twice as large moved 35 shifts at 16 charged defects by a mean 0.02 eV (1.5% of their mean size) and at most 0.08, and 12 shifts at 6 neutral ones by a mean 0.04 eV (6%) and at most 0.15, at a deep defect in silicon. A cutoff of 600 eV with harder PAW files for the light elements moved 20 shifts by a mean 0.01 eV (0.7%). Like atoms' core levels in the perfect cells differ by up to 0.04 eV, and mostly by under 0.01, so a shift of under 0.1 eV means little. Searching 61 defects again, with three times the random moves, found a lower state at 7 of their 183 stable charges (4%).", "notes": ["O's own line isn't given, as this defect is the reference for O's other forms in this crystal.", "With one k-point, atoms that should be alike beside a deep defect in silicon can differ in their places and shifts, and the most shifted of them is the one given. ", "In our tests on a few gas molecules, the frozen core of this PAW file for Si made Si 2p shifts about 10% larger than all-electron ΔSCF's in PySCF with bonds to F or Cl, and about 20% with bonds to O.", "In the lab check, r²SCAN gave this defect's Si with 1 O at 1.61 Å and 3 Si at 2.33 Å a 2p shift of +0.58 eV from the host's mean line."], "lines": [{"line": "Si 2p", "atom": "Si3", "which": "the Si whose bonds the defect changes most, or one of several such, which is on or near a site of its own, 1.6 Å from the nearest part of the defect", "neighbours_in_r²SCAN": "1 O at 1.61 Å and 3 Si at 2.33 Å", "against": "the line of Si in the perfect crystal", "shift_eV": {"r²SCAN": 0.58, "HSE06": 0.55, "PBEsol": 0.5}, "agreement_between_methods": "The three methods agree on the sign. They span 0.08 eV, or 15% of their mean size.", "parts_in_r²SCAN_eV": {"initial_state": 0.25, "screening": 0.33}, "alignment_and_images_included_in_r²SCAN_eV": 0.02, "reference_sites_in_r²SCAN": [{"neighbours": "4 Si at 2.36 Å"}]}, {"line": "Si 2p", "atom": "Si4", "which": "of the Si at and around the defect, the one with the largest negative initial-state shift, which is on or near a site of its own, 3.0 Å from the nearest part of the defect", "neighbours_in_r²SCAN": "4 Si at 2.32 to 2.36 Å", "against": "the line of Si in the perfect crystal", "shift_eV": {"r²SCAN": -0.19, "HSE06": -0.18, "PBEsol": -0.17}, "agreement_between_methods": "The three methods agree on the sign. They span 0.02 eV, or 11% of their mean size.", "parts_in_r²SCAN_eV": {"initial_state": -0.2, "screening": 0.01}, "alignment_and_images_included_in_r²SCAN_eV": 0.02, "reference_sites_in_r²SCAN": [{"neighbours": "4 Si at 2.36 Å"}]}], "structure_in_r²SCAN": {"shape": "One O lies between the sites, with 2 Si at 1.61 Å. Of the host's other atoms, these have drawn apart: Si–Si from 2.36 to 3.21 Å.", "largest_force_eV_per_Å": 0.01, "triplet_above_the_closed_shell_at_this_structure_and_k_point_eV": 1.1, "nearest_and_most_shifted_atoms": {"columns": "atom, x, y and z (Å from the defect's middle), and initial-state shift (eV; Si 2p) from its own site in the perfect crystal, or for one of the defect's own atoms from its reference", "rows": ["O1 0.000 0.000 0.000 –", "Si2 -1.015 0.939 0.827 +0.25", "Si3 0.840 -0.914 -1.027 +0.25", "Si4 2.064 -2.148 0.521 -0.20", "Si5 0.536 2.175 2.047 -0.20", "Si6 -2.247 -0.627 2.033 -0.20", "Si7 2.044 0.657 -2.257 -0.19", "Si8 -0.746 -2.115 -2.243 -0.17", "Si9 -2.226 2.141 -0.761 -0.17", "Si10 1.916 0.698 3.274 +0.06", "Si11 3.289 -0.670 1.901 +0.06", "Si12 -0.779 -2.000 3.274 +0.06", "Si13 0.588 -3.374 1.902 +0.06", "Si14 3.289 2.030 -0.793 +0.06", "Si15 1.918 3.404 0.574 +0.06", "Si16 -2.118 -3.375 -0.790 +0.06"]}, "primitive_cell_Å": ["0.0000 2.7221 -2.7221", "-2.7221 -2.7221 0.0000", "0.0000 2.7221 2.7221"], "supercell_matrix": [[-3, -6, -3], [-3, 0, 3], [-3, 0, -3]], "nearest_image_Å": 16.3}, "run_times": ["r²SCAN relaxation in VASP, with core levels, a triplet's single point and Bader charges (217 atoms): 2,161 s on 16 vCPUs (AMD EPYC).", "r²SCAN relaxation of the perfect cell in VASP, with core levels and Bader charges (216 atoms): 645 s on 16 vCPUs (AMD EPYC).", "r²SCAN single point in VASP, and its Bader charges in critic2 (216 atoms): 600 s on 16 vCPUs (AMD EPYC).", "r²SCAN single points without a core hole and with each, in VASP, from a semilocal warm-up, 2 runs (216 to 217 atoms): 972 to 1,794 s each on 16 vCPUs (AMD EPYC).", "HSE06 single point without a core hole, in VASP, from a semilocal warm-up, 2 runs (216 to 217 atoms): 1,399 to 1,784 s each on 16 vCPUs (AMD EPYC).", "HSE06 single point with a core hole, in VASP, from a semilocal warm-up, 3 runs (216 to 217 atoms): 1,426 to 1,958 s each on 16 vCPUs (AMD EPYC).", "PBEsol single points without a core hole and with each, in VASP, from a semilocal warm-up, 2 runs (216 to 217 atoms): 415 to 894 s each on 16 vCPUs (AMD EPYC, Intel Xeon).", "PBEsol single point without a core hole, in VASP, from a semilocal warm-up (216 atoms): 205 s on 16 vCPUs (AMD EPYC)."]}